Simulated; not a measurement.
{"formula": "BaSr2In", "space_group": "Immm", "property": "magnetic ground state among collinear orders", "method": {"name": "r²SCAN", "program": "dft", "known_error": "On metals with no moment on V to Ni or in an f shell in our tests, it told rightly whether a magnet has a net moment or is an antiferromagnet in 4 of 7, gave moments to 7 of 18 that have no magnetic order, and made weak magnets' moments several times too large. Its competing phases and elements may have used any of our builds. Put on one zero, their energies agreed within 0.13 meV per atom in nine of ten, but about one magnetic run in fifty ended in another state."}, "notes": ["The moments are spins alone, and a site's is that within a sphere whose radius is about 0.4 of its atom's shortest bond.", "The polarisation is averaged over about 0.1 eV."], "caution": "Some of these results are doubtful; see the notes after them.", "structure": {"cell": {"a": 4.254, "b": 6.437, "c": 13.738}, "sites": [["Ba", "2a", 0, 0, 0], ["Sr", "4j", 0.5, 0, 0.305], ["In", "2c", 0.5, 0.5, 0]], "relaxed_in": "r²SCAN", "starting_structure": "a calculated one from the Alexandria database"}, "values": {"magnetic_order": "ferromagnetic", "kind_of_order_is_decided_in_this_method": false, "net_moment_μB_per_formula_unit": 0.76, "magnetisation_T": 0.047, "site_moments_μB": {"Ba": 0.07, "Sr": 0.06}, "spin_polarisation_at_fermi_level_percent": 36, "list_of_orders": [{"order": "parallel spins", "energy_meV_per_magnetic_atom": 0}, {"order": "no moments", "energy_meV_per_magnetic_atom": 8.0}]}, "ground_state": {"method": "r²SCAN", "program": "dft", "energy_above_hull_meV_per_atom": 74}, "notes_on_the_results": {"notes": ["By their coarse meshes of k-points, the list's energies can be several meV off.", "The magnetic order is undecided, since no order with opposed spins was tried. The values are for parallel spins. DFT often gives a metal weak moments that the real one lacks, so this one's may not be real.", "This is the lowest state found from two collinear starts. The list's distances and energies, per Ba or Sr atom, are from rougher runs with fewer k-points, on the structure relaxed from parallel spins. With the two compared states relaxed and with the full k-points, the best other state lies 8.4 meV per Ba or Sr atom higher. Most of the moment lies outside the spheres of the atoms that count as magnetic, so these energies aren't couplings between those atoms' spins."]}}